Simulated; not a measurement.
{"formula": "V4Co2Si5", "space_group": "Ibam", "property": "orbital make-up of the electronic states", "method": {"name": "r²SCAN, with Löwdin's projections of the states", "program": "our DFT code", "known_error": "In our tests on 61 crystals, our DFT code and VASP agreed within 0.05 eV on a centre and 1 point on a share nine times in ten, but another choice of orbitals often changes a share by 10 to 60% of itself, and typically moves a centre by 0.1 eV, or by 0.3 for an early metal's d and 0.7 for a metal's p."}, "notes": ["Our DFT code projects the states on free atoms' orbitals, made orthogonal by Löwdin's method, and our own script averages over energy, so counts and shares are approximate.", "A shell's centre is the mean energy of the middle 80% of its filled states, over all its element's atoms, and its marks are the means around their 10% and 90% points. Its count includes its share of the bonds, so a formally empty shell has one too.", "Energies are from the Fermi level, and states are counted down to −12 eV, or −17 for V 3d and Si 3p. A shell may have gaps between its marks, so its centre is a mean and needn't be a level. Weight in a distant band can pull a mark far out, and the centre too.", "Densities of states are of both spins, and are converged to about 5%, except beside narrow peaks and in dips. Those at the Fermi level are averaged over about 0.1 eV, so beside a steep edge they take in its tail.", "The rest of the states lies in shells that aren't named, such as most elements' outer s, or in no orbital, as between the atoms. Most metals' empty p shells aren't projected on, so their neighbours' counts and shares take in part of that weight.", "The remaining notes are on the crystal's structure and ground state.", "r²SCAN puts the magnetic metals Cr, Fe and Co too low in energy beside many of their compounds, so one that has been made can seem unstable, most of all where that element is among its competing phases.", "r²SCAN can give a metal moments that are too large, or that the real one lacks, and can choose the wrong order."], "structure": {"cell": {"a": 7.451, "b": 15.077, "c": 4.747}, "sites": [["V", "8j", 0.1081, 0.1398, 0], ["V", "8j", 0.2458, 0.4378, 0], ["Co", "8g", 0, 0.3033, 0.25], ["Si", "4a", 0, 0, 0.25], ["Si", "8j", 0.0806, 0.5717, 0], ["Si", "8j", 0.2069, 0.7822, 0]], "relaxed_in": "r²SCAN", "starting_structure": "a calculated one from the Alexandria database"}, "values": {"filled_shells": {"V 3d": {"electrons_per_atom": 4.1, "centre_eV": -2.06, "lower_mark_eV": -5.3, "upper_mark_eV": -0.4}, "Co 3d": {"electrons_per_atom": 8.0, "centre_eV": -2.24, "lower_mark_eV": -4.6, "upper_mark_eV": -0.6}, "Si 3p": {"electrons_per_atom": 2.9, "centre_eV": -4.45, "lower_mark_eV": -8.6, "upper_mark_eV": -2.0}}, "states_at_the_fermi_level_per_eV_per_atom": 0.44, "mean_states_per_eV_per_atom_in_ranges_from_the_fermi_level": {"−1.5 to 0 eV": 0.83, "−0.3 to 0 eV": 0.57, "0 to 0.3 eV": 0.49, "0 to 1.5 eV": 0.77}, "shares_at_the_fermi_level_percent": {"V 3d": 65, "Co 3d": 22, "Si 3p": 8, "the rest": 5}, "states_at_the_fermi_level_per_eV_per_atom_of_its_element": {"V 3d": 0.79, "Co 3d": 0.54, "Si 3p": 0.079}}, "ground_state": {"method": "r²SCAN", "program": "our DFT code", "energy_above_hull_meV_per_atom": 66, "magnetic_order": "antiferromagnetic"}, "notes_on_the_results": {"notes": ["Within 1.5 eV of the Fermi level the density of states, per eV and atom and averaged over about 0.1 eV, is highest (1.20) at −0.80 eV. It stays above half of that from −1.83 to −0.18 eV, which reaches beyond those 1.5 eV. Within 1.5 eV of the Fermi level it is lowest (0.44) at +0.05 eV."]}, "run_times": {"this_property": ["Our DFT code, r²SCAN single point with density of states (44 atoms, 120 k-points, 630-point k-mesh for the density of states, spin-polarised): 10 min on 16 vCPUs (Intel Xeon)."]}}